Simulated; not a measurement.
{"formula": "C14H20O2S", "space_group": "P1", "property": "relaxed structure and formation energy", "method": {"name": "r²SCAN+rVV10", "program": "dft", "known_error": "On molecular and organic crystals with hydrogen in our tests, none with a Hubbard U, it put 14 formation energies 0.1 eV per atom below their measured enthalpies, and made volumes 5% too small, on average. Its competing phases and elements may have used any of our builds. Put on one zero, their energies agreed within 0.13 meV per atom in nine of ten, but about one magnetic run in fifty ended in another state."}, "notes": ["The hull is built from a list of measured and predicted phases of these elements, in the same method. Most of those were relaxed by a learned potential and then loosely by DFT, which in a few left the potential's cell as it was.", "The formation energy leaves out zero-point energy, which matters with so much hydrogen.", "The cohesive energy is relative to free atoms, and not to free molecules.", "An organic compound can lie far above the hull and still keep, since its bonds change only over high barriers.", "The groups are judged by their atoms' distances, and leave out bonds to metals.", "A label such as C1 counts that element's sites, in the structure's order.", "The formation energy is relative to graphite, H₂ molecules, O₂ molecules and orthorhombic S₈.", "Our list of phases has no other structure of this formula, so none was compared.", "In a crystal of molecules, the gap in r²SCAN+rVV10 was typically 35 to 45% narrower than by G₀W₀ in our tests."], "caution": "Some of these results are doubtful; see the notes after them.", "structure": {"cell": {"a": 5.255, "b": 8.873, "c": 14.431, "alpha": 79.42, "beta": 88.76, "gamma": 88.65}, "sites": [["C", "1a", 0, 0, 0], ["C", "1a", -0.0377, 0.2759, 0.5538], ["C", "1a", 0.0249, 0.1391, 0.137], ["C", "1a", 0.071, 0.7543, 0.4732], ["C", "1a", 0.0979, 0.7931, 0.5613], ["C", "1a", 0.253, 0.6583, 0.4417], ["C", "1a", 0.25, 0.3215, 0.791], ["C", "1a", 0.3238, 0.7745, 0.2585], ["C", "1a", 0.3036, 0.7349, 0.6171], ["C", "1a", 0.3471, 0.4861, 0.9114], ["C", "1a", 0.4193, 0.6404, 0.0397], ["C", "1a", 0.4167, 0.3418, 0.8726], ["C", "1a", 0.4462, 0.774, 0.1767], ["C", "1a", 0.4596, 0.5992, 0.4963], ["C", "1a", 0.5, 0.5009, 0.9976], ["C", "1a", 0.4839, 0.6385, 0.5847], ["C", "1a", 0.5306, 0.6372, 0.1363], ["C", "1a", 0.5574, 0.1065, 0.509], ["C", "1a", 0.5752, 0.1388, 0.5992], ["C", "1a", 0.7432, 0.1601, 0.4417], ["C", "1a", 0.8173, 0.2792, 0.2577], ["C", "1a", 0.7855, 0.813, 0.7917], ["C", "1a", 0.776, 0.2244, 0.6215], ["C", "1a", 0.8556, 0.9823, 0.9124], ["C", "1a", 0.9137, 0.1399, 0.0406], ["C", "1a", 0.94, 0.277, 0.1761], ["C", "1a", 0.9385, 0.8383, 0.8756], ["C", "1a", 0.9487, 0.2426, 0.4635], ["H", "1a", -0.0427, 0.8683, 0.5865], ["H", "1a", 0.0955, 0.2798, 0.4108], ["H", "1a", 0.1417, 0.845, 0.8565], ["H", "1a", 0.0489, 0.3266, 0.8117], ["H", "1a", 0.1191, 0.3425, 0.571], ["H", "1a", 0.2046, 0.0056, 0.9838], ["H", "1a", 0.1435, 0.4842, 0.9305], ["H", "1a", 0.2119, 0.6448, 0.0476], ["H", "1a", 0.2747, 0.879, 0.2846], ["H", "1a", 0.2805, 0.4118, 0.7295], ["H", "1a", 0.3585, 0.1336, 0.1926], ["H", "1a", 0.286, 0.2109, 0.7696], ["H", "1a", 0.3227, 0.7642, 0.6863], ["H", "1a", 0.3711, 0.5874, 0.8559], ["H", "1a", 0.3999, 0.2425, 0.9298], ["H", "1a", 0.4743, 0.3969, 0.0509], ["H", "1a", 0.3999, 0.0423, 0.49], ["H", "1a", 0.4745, 0.7467, -0.0071], ["H", "1a", 0.4953, 0.8847, 0.1345], ["H", "1a", 0.4702, 0.531, 0.1828], ["H", "1a", 0.4304, 0.0974, 0.6517], ["H", "1a", 0.5994, 0.5247, 0.4699], ["H", "1a", 0.6177, 0.3451, 0.8503], ["H", "1a", 0.6438, 0.5932, 0.6282], ["H", "1a", 0.5824, 0.8086, 0.8101], ["H", "1a", 0.7035, 0.5055, 0.9794], ["H", "1a", 0.6507, 0.9776, 0.9292], ["H", "1a", 0.706, 0.1425, 0.0482], ["H", "1a", 0.7671, 0.3843, 0.2829], ["H", "1a", 0.8103, 0.9068, 0.7317], ["H", "1a", 0.8638, 0.6349, 0.1919], ["H", "1a", 0.7876, 0.2507, 0.6917], ["H", "1a", 0.8401, 0.7057, 0.7689], ["H", "1a", 0.8804, 0.0835, 0.8568], ["H", "1a", 0.9205, 0.7396, 0.933], ["H", "1a", 0.9668, 0.2461, -0.007], ["H", "1a", 0.9889, 0.3871, 0.1331], ["H", "1a", 0.9097, 0.7954, 0.4293], ["H", "1a", 0.9731, 0.8965, 0.0536], ["H", "1a", 0.9657, 0.0334, 0.1842], ["O", "1a", 0.2956, 0.1409, 0.1284], ["O", "1a", 0.4271, 0.1018, 0.3152], ["O", "1a", 0.8015, 0.6383, 0.1279], ["O", "1a", 0.9281, 0.6079, 0.3148], ["S", "1a", 0.2131, 0.6035, 0.3297], ["S", "1a", 0.7118, 0.1074, 0.3286]], "relaxed_in": "r²SCAN+rVV10", "before_relaxation": {"source": "a measured one from the Crystallography Open Database", "space_group": "P1", "cell": {"a": 5.473, "b": 9.048, "c": 14.999, "alpha": 83.45, "beta": 89.91, "gamma": 89.58}, "sites": [["C", "1a", 0, 0, 0], ["C", "1a", 0.0012, 0.2742, 0.5379], ["C", "1a", 0.028, 0.1376, 0.1366], ["C", "1a", 0.1068, 0.7526, 0.4645], ["C", "1a", 0.1495, 0.79, 0.5501], ["C", "1a", 0.2751, 0.6599, 0.4275], ["C", "1a", 0.296, 0.3415, 0.7802], ["C", "1a", 0.3289, 0.7696, 0.2551], ["C", "1a", 0.3483, 0.7364, 0.5984], ["C", "1a", 0.3667, 0.4881, 0.9108], ["C", "1a", 0.4246, 0.6344, 0.0437], ["C", "1a", 0.4369, 0.3553, 0.864], ["C", "1a", 0.4455, 0.7683, 0.1796], ["C", "1a", 0.476, 0.6056, 0.477], ["C", "1a", 0.4997, 0.4997, 0.9978], ["C", "1a", 0.5083, 0.6452, 0.5627], ["C", "1a", 0.5311, 0.6355, 0.1354], ["C", "1a", 0.6072, 0.1151, 0.4931], ["C", "1a", 0.6381, 0.1457, 0.5819], ["C", "1a", 0.7731, 0.1611, 0.4282], ["C", "1a", 0.8196, 0.2707, 0.2556], ["C", "1a", 0.8228, 0.8333, 0.784], ["C", "1a", 0.8413, 0.23, 0.6008], ["C", "1a", 0.8733, 0.987, 0.9122], ["C", "1a", 0.9202, 0.1343, 0.0451], ["C", "1a", 0.9371, 0.2709, 0.18], ["C", "1a", 0.9487, 0.8531, 0.8668], ["C", "1a", 0.9726, 0.2378, 0.4504], ["H", "1a", 0.0403, 0.8529, 0.5751], ["H", "1a", 0.0905, 0.2662, 0.4072], ["H", "1a", 0.1224, 0.86, 0.8542], ["H", "1a", 0.1252, 0.3326, 0.7943], ["H", "1a", 0.1348, 0.3302, 0.5519], ["H", "1a", 0.1748, 0.0054, 0.9895], ["H", "1a", 0.1925, 0.4843, 0.9228], ["H", "1a", 0.2479, 0.6371, 0.0482], ["H", "1a", 0.3005, 0.8607, 0.2766], ["H", "1a", 0.3216, 0.4283, 0.7382], ["H", "1a", 0.3493, 0.133, 0.1796], ["H", "1a", 0.3506, 0.2549, 0.7543], ["H", "1a", 0.3731, 0.7625, 0.6558], ["H", "1a", 0.3974, 0.5776, 0.8703], ["H", "1a", 0.4131, 0.2658, 0.9052], ["H", "1a", 0.4693, 0.4104, 0.0385], ["H", "1a", 0.4707, 0.0625, 0.4782], ["H", "1a", 0.4751, 0.7238, 0.0065], ["H", "1a", 0.4806, 0.8609, 0.149], ["H", "1a", 0.4846, 0.5441, 0.1728], ["H", "1a", 0.5279, 0.1111, 0.6266], ["H", "1a", 0.5881, 0.5432, 0.4531], ["H", "1a", 0.6094, 0.3614, 0.8492], ["H", "1a", 0.6427, 0.6085, 0.5963], ["H", "1a", 0.6506, 0.8239, 0.7954], ["H", "1a", 0.6739, 0.5043, 0.986], ["H", "1a", 0.6985, 0.9829, 0.9228], ["H", "1a", 0.7435, 0.1346, 0.05], ["H", "1a", 0.7854, 0.3614, 0.2766], ["H", "1a", 0.8514, 0.9178, 0.7406], ["H", "1a", 0.8531, 0.6318, 0.1775], ["H", "1a", 0.8628, 0.2551, 0.6586], ["H", "1a", 0.8829, 0.7449, 0.7613], ["H", "1a", 0.9058, 0.0761, 0.8717], ["H", "1a", 0.9238, 0.7648, 0.9088], ["H", "1a", 0.9672, 0.224, 0.0074], ["H", "1a", 0.9691, 0.3638, 0.1491], ["H", "1a", 0.9694, 0.7884, 0.4324], ["H", "1a", 0.9688, 0.9107, 0.0406], ["H", "1a", 0.9829, 0.0464, 0.1746], ["O", "1a", 0.2886, 0.1444, 0.1293], ["O", "1a", 0.4475, 0.1008, 0.3101], ["O", "1a", 0.7916, 0.6406, 0.1273], ["O", "1a", 0.948, 0.609, 0.3074], ["S", "1a", 0.2218, 0.6065, 0.3189], ["S", "1a", 0.7223, 0.1067, 0.3198]]}}, "values": {"formation_energy_eV_per_atom": -0.152, "energy_above_hull_meV_per_atom": 160, "cohesive_energy_eV_per_atom": 4.57, "band_gap_eV": 3.41, "gap_is_direct": true, "least_direct_gap_eV": 3.41, "density_g_per_cm3": 1.27, "volume_Å3_per_atom": 8.93, "magnetic_order": "none", "covalent_groups_of_non_metals_per_formula_unit": {"C14H20O2S": 1}, "dimensions_of_bonding": 0, "is_polar": true, "nearest_neighbours_Å": {"H–O": 0.98, "C–H": 1.08, "C–C": 1.33, "O–S": 1.52}, "neighbours": {"C1, C10, C11, C12, C15, C24, C25 and C27": "2 H at 1.09 to 1.10 Å (106 to 107° apart) and 2 C at 1.52 Å (C–C–C 112 to 113°)", "C2, C4, C5, C9, C14, C16, C18, C19, C23 and C28": "1 H at 1.08 to 1.09 Å and 2 C at 1.39 Å (C–C–C 119 to 120°)", "C3 and C17": "1 H at 1.10 Å, 1 O at 1.43 Å and 2 C at 1.49 to 1.52 Å", "C6 and C20": "2 C at 1.39 Å (121 to 122° apart) and 1 S at 1.79 Å", "C7 and C22": "3 H at 1.09 Å and 1 C at 1.52 Å", "C8 and C21": "1 H at 1.09 Å, 1 C at 1.33 Å and 1 S at 1.77 Å (C–C–S 121 to 122°)", "C13 and C26": "1 H at 1.09 Å and 2 C (1 at 1.33 and 1 at 1.49 Å) (C–C–C 127°)", "H1, H2, H3, H4, H5, H6, H7, H8, H9, H10, H12, H13, H14, H15, H16, H17, H18, H19, H20, H21, H22, H23, H24, H25, H26, H27, H28, H29, H30, H32, H33, H34, H35, H36, H37, H38, H39 and H40": "1 C at 1.08 to 1.10 Å", "H11 and H31": "1 O at 0.98 Å, facing 1 O at 1.78 Å (O–H···O 170°)", "O1 and O3": "1 H at 0.98 Å and 1 C at 1.43 Å", "O2 and O4": "1 S at 1.52 Å", "S1 and S2": "1 O at 1.52 Å and 2 C at 1.77 to 1.79 Å"}, "lowest_mixture_of_other_formulas": [{"formula": "CH4", "space_group": "I-43m", "share_of_atoms": 0.54, "formation_energy_eV_per_atom": -0.258, "structure_is_from": "the Materials Project"}, {"formula": "C", "share_of_atoms": 0.27}, {"formula": "H2O", "space_group": "R-3", "share_of_atoms": 0.162, "formation_energy_eV_per_atom": -1.067, "structure_is_from": "the Materials Project"}, {"formula": "S", "share_of_atoms": 0.027}], "energy_above_that_mixture_meV_per_atom": 160}, "measured": ["Measured at an unlisted temperature: a = 5.473 Å, b = 9.048 Å, c = 14.999 Å, α = 83.45°, β = 89.91° and γ = 89.58° (Fang et al., Organic & Biomolecular Chemistry, 2010; COD 7153405). The relaxed volume is 10.4% smaller. In the measured cell, the relaxed fractional coordinates put the farthest atom 0.50 Å from its measured place. One C atom's 2 nearest C in the measured crystal lie at a mean of 1.36 Å, and in the relaxed one the same atoms lie at a mean of 1.39 Å. Either the calculation or the measurement may be at fault, since published coordinates are often much less sure than the cell.", "Measured: volume 9.97 Å³/atom (296 K, diffraction)."], "notes_on_the_results": {"notes": ["DFT reaches this structure both by itself and after a learned potential has taken the relaxation's first steps. No distortion of lower symmetry was looked for, except any that an order of spins or orbitals brings, so the crystal may be unstable against one.", "The crystal's relaxation moved far from the starting structure.", "Its volume ends 10% smaller than in the measured structure from which it began. The calculation leaves out thermal and zero-point expansion.", "The strongest bonds, judged by their lengths, form separate C₁₄H₂₀O₂S groups, and the shortest contact between those is H–O at 1.78 Å. Between atoms other than H it is O–O at 2.76 Å.", "The relaxed crystal is itself among the listed phases, and the Materials Project or the COD lists a sample in its space group.", "No moments survive from a start with parallel spins.", "The band gap is direct, at the zone-boundary point k = (0.5, 0.5, 0.5). Here k is in the reciprocal axes of the conventional cell."]}, "run_times": {"relaxation_and_ground_state": ["The learned potential PET-MAD, first guess at the structure, which DFT may not use (74 atoms): 66 s on 4 vCPUs (AMD EPYC).", "r²SCAN+rVV10 single point, 2 runs (74 atoms, spin-polarised): 17 s (18 k-points) and 36 s (12 k-points) on 16 vCPUs.", "r²SCAN+rVV10 relaxation, 6 runs (74 atoms): from 18 s (12 k-points, 2 steps) to 89 s (18 k-points, 14 steps) on 16 vCPUs (Intel Xeon), summing to 4.8 min.", "r²SCAN+rVV10 single point with band energies, 2 runs (74 atoms, 18 k-points): 19 s (bands at 24 k-points) and 80 s (bands at 80 k-points) on 16 vCPUs.", "Together these used 2.0 vCPU-hours."]}}